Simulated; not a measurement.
{"material": "Si₀.₅Ge₀.₅/Si₀.₂₅Ge₀.₇₅ on Si₀.₂₅Ge₀.₇₅(001)", "family": "junctions of silicon, germanium and tin", "design": {"substrate": "Si0.25Ge0.75", "face": "001", "first": "Si0.5Ge0.5", "second": "Si0.25Ge0.75"}, "junction": "Si₀.₅Ge₀.₅/Si₀.₂₅Ge₀.₇₅ on Si₀.₂₅Ge₀.₇₅(001)", "substrate": "Si0.25Ge0.75", "face": "001", "method": "VASP. Each layer is strained to the substrate's lattice and relaxed in r²SCAN+rVV10. Its band edges are HSE06's, plus the shift that spin–orbit coupling gives the valence edge in r²SCAN. A superlattice of the two, relaxed in r²SCAN, lines them up. An alloy's conduction edge is the centre of its lowest unfolded valley. Its valence edge comes from the centre of its cell's three top levels, split again by the standard three-band formula, with its parents' calculated splitting under this strain and the cell's own strength of spin–orbit coupling.", "check_against_measurements": {"summary": "Against 19 measured junctions on (001), the barrier for holes missed by 0.10 eV on average, which passed narrowly. Most were measured by only one laboratory each, 17 have pure silicon as one side, and only three differ in tin, by up to 10%. The four barriers for electrons all join silicon to alloys with at most 35% germanium, so those in germanium-rich or tin alloys are unchecked, as are junctions of germanium with its tin alloys, the (110) face and the gaps.", "properties": {"barrier for holes": {"bar": "met", "least_change_taken_as_resolved": "0.2 eV"}, "barrier for electrons": {"bar": "missed, with only four measured junctions against the six needed, though those were 0.05 eV off on average", "least_change_taken_as_resolved": "0.2 eV"}}}, "limits": "The atoms are at rest and the interfaces abrupt. Each layer is taken as coherent and uniform, whether or not it could be grown so. This method's gaps are mostly too small, by up to about 0.3 eV in cubic III–V compounds, 0.5 in cubic II–VI ones and 0.9 in ZnO, so it can close a narrow gap that is really open. Against the centre of the top levels in cells of 256 atoms, in r²SCAN without spin–orbit coupling, an alloy's valence edge was mostly within 0.04 eV, but up to 0.12 too low in alloys of very unlike anions, whose highest, partly localised level lay up to 0.18 above it. The small cell also mixes the valleys, so the conduction edge can lie 0.3 eV above the cell's lowest level, and is then uncertain by about 0.1.", "definition": "A barrier is the step in energy that a carrier meets in passing from the first layer into the second, as the mean of the superlattice's two interfaces. For electrons it is the second layer's conduction edge less the first's, and for holes the first layer's valence edge less the second's.", "barriers_eV": {"HSE06": {"electrons": 0.258, "holes": -0.111}, "HSE06 with spin–orbit coupling": {"electrons": 0.258, "holes": -0.159}}, "alignment_as_calculated": "of type II, with electrons in the first layer and holes in the second, whose edges lie 0.67 eV apart, though its smaller barrier is near enough to zero for the method's error to change the type", "first_layer": {"material": "Si0.5Ge0.5", "cell": "one special quasirandom structure of 32 atoms", "unstrained_a_by_Vegards_law_A": 5.541, "mean_strain_in_plane_percent": 0.99, "strain_along_growth_axis_percent": -0.98, "mean_tensile_stress_in_plane_GPa": 1.8, "mean_bond_lengths_A": {"Ge–Ge": 2.449, "Si–Ge": 2.407, "Si–Si": 2.369}, "band_gap_eV": {"HSE06": 0.855, "HSE06 with spin–orbit coupling": 0.826}, "HSE06_valleys_above_conduction_edge_eV": {"Δ": [0.21, 0.21, 0.0], "X": [0.35, 0.35, 0.14], "L": [0.48, 0.48, 0.48, 0.48], "Γ": [1.44]}, "splitting_of_top_two_valence_bands_from_its_parents_under_this_strain_eV": 0.101, "small_cells_own_highest_level_above_the_valence_edge_eV": -0.004, "structure_before_relaxing": {"cell_A": [[7.914, 0.0, 0.0], [0.0, 7.914, 0.0], [0.0, 0.0, 10.98]], "symbols": ["Ge", "Si", "Ge", "Ge", "Ge", "Ge", "Si", "Ge", "Si", "Si", "Si", "Ge", "Si", "Ge", "Ge", "Ge", "Ge", "Si", "Si", "Si", "Ge", "Ge", "Ge", "Si", "Si", "Si", "Ge", "Si", "Si", "Ge", "Si", "Si"], "positions_A": [[0.0, 0.0, 0.686], [1.978, 0.0, 2.059], [1.978, 1.978, 3.431], [0.0, 1.978, 4.804], [0.0, 0.0, 6.176], [1.978, 0.0, 7.548], [1.978, 1.978, 8.921], [0.0, 1.978, 10.293], [0.0, 3.957, 0.686], [1.978, 3.957, 2.059], [1.978, 5.935, 3.431], [0.0, 5.935, 4.804], [0.0, 3.957, 6.176], [1.978, 3.957, 7.548], [1.978, 5.935, 8.921], [0.0, 5.935, 10.293], [3.957, 0.0, 0.686], [5.935, 0.0, 2.059], [5.935, 1.978, 3.431], [3.957, 1.978, 4.804], [3.957, 0.0, 6.176], [5.935, 0.0, 7.548], [5.935, 1.978, 8.921], [3.957, 1.978, 10.293], [3.957, 3.957, 0.686], [5.935, 3.957, 2.059], [5.935, 5.935, 3.431], [3.957, 5.935, 4.804], [3.957, 3.957, 6.176], [5.935, 3.957, 7.548], [5.935, 5.935, 8.921], [3.957, 5.935, 10.293]]}, "structure_after_relaxing": {"cell_A": [[7.914, 0.0, 0.0], [0.0, 7.914, 0.0], [0.0, 0.0, 10.974]], "symbols": ["Ge", "Si", "Ge", "Ge", "Ge", "Ge", "Si", "Ge", "Si", "Si", "Si", "Ge", "Si", "Ge", "Ge", "Ge", "Ge", "Si", "Si", "Si", "Ge", "Ge", "Ge", "Si", "Si", "Si", "Ge", "Si", "Si", "Ge", "Si", "Si"], "positions_A": [[0.0, 0.0, 0.743], [1.995, -0.028, 2.084], [2.008, 1.993, 3.402], [-0.031, 2.008, 4.78], [0.0, -0.0, 6.177], [1.996, 0.03, 7.574], [2.009, 1.996, 8.943], [0.031, 2.009, 10.312], [0.0, 3.957, 0.738], [1.992, 3.985, 2.031], [2.009, 5.921, 3.402], [0.031, 5.905, 4.78], [0.0, 3.957, 6.172], [1.993, 3.926, 7.515], [2.008, 5.919, 8.943], [-0.031, 5.905, 10.312], [3.957, 0.0, 0.685], [5.919, 0.028, 2.084], [5.905, 1.993, 3.402], [3.985, 2.008, 4.777], [3.957, 0.0, 6.118], [5.918, -0.03, 7.574], [5.906, 1.995, 8.943], [3.929, 2.009, 10.31], [3.957, 3.957, 0.685], [5.922, 3.929, 2.031], [5.906, 5.921, 3.402], [3.929, 5.906, 4.777], [3.957, 3.957, 6.118], [5.921, 3.988, 7.515], [5.905, 5.918, 8.943], [3.985, 5.905, 10.31]]}}, "second_layer": {"material": "Si0.25Ge0.75", "cell": "one special quasirandom structure of 32 atoms", "unstrained_a_by_Vegards_law_A": 5.596, "mean_strain_in_plane_percent": 0.0, "strain_along_growth_axis_percent": -0.19, "mean_tensile_stress_in_plane_GPa": 0.2, "mean_bond_lengths_A": {"Ge–Ge": 2.441, "Si–Ge": 2.403, "Si–Si": 2.367}, "band_gap_eV": {"HSE06": 1.003, "HSE06 with spin–orbit coupling": 0.925}, "HSE06_valleys_above_conduction_edge_eV": {"Δ": [0.05, 0.04, 0.0], "X": [0.18, 0.15, 0.09], "L": [0.11, 0.12, 0.1, 0.13], "Γ": [0.69]}, "splitting_of_top_two_valence_bands_from_its_parents_under_this_strain_eV": 0.0, "small_cells_own_highest_level_above_the_valence_edge_eV": 0.003, "structure_before_relaxing": {"cell_A": [[7.914, 0.0, 0.0], [0.0, 7.914, 0.0], [0.0, 0.0, 11.192]], "symbols": ["Ge", "Ge", "Ge", "Ge", "Si", "Ge", "Ge", "Ge", "Ge", "Ge", "Ge", "Ge", "Si", "Si", "Ge", "Ge", "Ge", "Ge", "Ge", "Si", "Ge", "Ge", "Ge", "Ge", "Ge", "Ge", "Si", "Ge", "Si", "Ge", "Si", "Si"], "positions_A": [[0.0, 0.0, 0.7], [1.978, 0.0, 2.098], [1.978, 1.978, 3.498], [0.0, 1.978, 4.896], [0.0, 0.0, 6.296], [1.978, 0.0, 7.694], [1.978, 1.978, 9.094], [0.0, 1.978, 10.492], [0.0, 3.957, 0.7], [1.978, 3.957, 2.098], [1.978, 5.935, 3.498], [0.0, 5.935, 4.896], [0.0, 3.957, 6.296], [1.978, 3.957, 7.694], [1.978, 5.935, 9.094], [0.0, 5.935, 10.492], [3.957, 0.0, 0.7], [5.935, 0.0, 2.098], [5.935, 1.978, 3.498], [3.957, 1.978, 4.896], [3.957, 0.0, 6.296], [5.935, 0.0, 7.694], [5.935, 1.978, 9.094], [3.957, 1.978, 10.492], [3.957, 3.957, 0.7], [5.935, 3.957, 2.098], [5.935, 5.935, 3.498], [3.957, 5.935, 4.896], [3.957, 3.957, 6.296], [5.935, 3.957, 7.694], [5.935, 5.935, 9.094], [3.957, 5.935, 10.492]]}, "structure_after_relaxing": {"cell_A": [[7.914, 0.0, 0.0], [0.0, 7.914, 0.0], [0.0, 0.0, 11.171]], "symbols": ["Ge", "Ge", "Ge", "Ge", "Si", "Ge", "Ge", "Ge", "Ge", "Ge", "Ge", "Ge", "Si", "Si", "Ge", "Ge", "Ge", "Ge", "Ge", "Si", "Ge", "Ge", "Ge", "Ge", "Ge", "Ge", "Si", "Ge", "Si", "Ge", "Si", "Si"], "positions_A": [[-0.004, -0.005, 0.7], [1.989, -0.004, 2.1], [2.006, 1.983, 3.525], [-0.0, 1.983, 4.945], [-0.008, -0.012, 6.29], [1.959, -0.006, 7.651], [1.974, 2.008, 9.035], [-0.0, 1.987, 10.468], [-0.008, 3.963, 0.706], [1.984, 3.962, 2.094], [1.974, 5.932, 3.51], [-0.024, 5.93, 4.917], [0.017, 3.968, 6.311], [1.984, 3.962, 7.631], [2.005, 5.904, 9.051], [-0.023, 5.928, 10.438], [3.963, -0.035, 0.668], [5.927, -0.027, 2.13], [5.909, 1.987, 3.533], [3.957, 2.009, 4.921], [3.965, 0.02, 6.262], [5.955, -0.028, 7.68], [5.94, 1.983, 9.057], [3.958, 1.982, 10.46], [3.967, 3.992, 0.674], [5.931, 3.985, 2.125], [5.938, 5.928, 3.517], [3.979, 5.905, 4.894], [3.938, 3.94, 6.284], [5.928, 3.983, 7.657], [5.91, 5.93, 9.072], [3.979, 5.932, 10.431]]}}, "superlattice_before_relaxing": {"cell_A": [[7.914, 0.0, 0.0], [0.0, 7.914, 0.0], [0.0, 0.0, 33.218]], "symbols": ["Ge", "Si", "Ge", "Ge", "Ge", "Ge", "Si", "Ge", "Si", "Si", "Si", "Ge", "Si", "Ge", "Ge", "Ge", "Ge", "Si", "Si", "Si", "Ge", "Ge", "Ge", "Si", "Si", "Si", "Ge", "Si", "Si", "Ge", "Si", "Si", "Ge", "Si", "Ge", "Ge", "Si", "Si", "Si", "Ge", "Ge", "Si", "Si", "Si", "Si", "Si", "Ge", "Si", "Ge", "Ge", "Ge", "Ge", "Si", "Ge", "Ge", "Ge", "Ge", "Ge", "Ge", "Ge", "Si", "Si", "Ge", "Ge", "Ge", "Ge", "Ge", "Si", "Ge", "Ge", "Ge", "Ge", "Ge", "Ge", "Si", "Ge", "Si", "Ge", "Si", "Si", "Ge", "Ge", "Ge", "Ge", "Ge", "Ge", "Ge", "Ge", "Ge", "Ge", "Ge", "Si", "Ge", "Ge", "Si", "Ge"], "positions_A": [[0.0, 0.0, 0.743], [1.995, 7.886, 2.084], [2.008, 1.993, 3.402], [7.883, 2.008, 4.78], [0.0, 0.0, 6.177], [1.996, 0.03, 7.574], [2.009, 1.996, 8.943], [0.031, 2.009, 10.312], [0.0, 3.957, 0.738], [1.992, 3.985, 2.031], [2.009, 5.921, 3.402], [0.031, 5.905, 4.78], [0.0, 3.957, 6.172], [1.993, 3.926, 7.515], [2.008, 5.919, 8.943], [7.883, 5.905, 10.312], [3.957, 0.0, 0.685], [5.919, 0.028, 2.084], [5.905, 1.993, 3.402], [3.985, 2.008, 4.777], [3.957, 0.0, 6.118], [5.918, 7.884, 7.574], [5.906, 1.995, 8.943], [3.929, 2.009, 10.31], [3.957, 3.957, 0.685], [5.922, 3.929, 2.031], [5.906, 5.921, 3.402], [3.929, 5.906, 4.777], [3.957, 3.957, 6.118], [5.921, 3.988, 7.515], [5.905, 5.918, 8.943], [3.985, 5.905, 10.31], [0.0, 0.0, 11.717], [1.995, 7.886, 13.057], [2.008, 1.993, 14.376], [7.883, 2.008, 15.753], [0.0, 3.957, 11.712], [1.992, 3.985, 13.005], [2.009, 5.921, 14.376], [0.031, 5.905, 15.753], [3.957, 0.0, 11.659], [5.919, 0.028, 13.057], [5.905, 1.993, 14.376], [3.985, 2.008, 15.75], [3.957, 3.957, 11.659], [5.922, 3.929, 13.005], [5.906, 5.921, 14.376], [3.929, 5.906, 15.75], [7.91, 7.909, 17.161], [1.989, 7.91, 18.561], [2.006, 1.983, 19.986], [7.913, 1.983, 21.405], [7.906, 7.902, 22.75], [1.959, 7.908, 24.112], [1.974, 2.008, 25.496], [7.914, 1.987, 26.929], [7.906, 3.963, 17.166], [1.984, 3.962, 18.555], [1.974, 5.932, 19.971], [7.89, 5.93, 21.378], [0.017, 3.968, 22.771], [1.984, 3.962, 24.092], [2.005, 5.904, 25.512], [7.891, 5.928, 26.899], [3.963, 7.879, 17.129], [5.927, 7.887, 18.591], [5.909, 1.987, 19.993], [3.957, 2.009, 21.382], [3.965, 0.02, 22.723], [5.955, 7.886, 24.141], [5.94, 1.983, 25.518], [3.958, 1.982, 26.92], [3.967, 3.992, 17.135], [5.931, 3.985, 18.586], [5.938, 5.928, 19.978], [3.979, 5.905, 21.355], [3.938, 3.94, 22.745], [5.928, 3.983, 24.118], [5.91, 5.93, 25.533], [3.979, 5.932, 26.892], [7.91, 7.909, 28.332], [1.989, 7.91, 29.732], [2.006, 1.983, 31.157], [7.913, 1.983, 32.577], [7.906, 3.963, 28.338], [1.984, 3.962, 29.726], [1.974, 5.932, 31.142], [7.89, 5.93, 32.549], [3.963, 7.879, 28.3], [5.927, 7.887, 29.762], [5.909, 1.987, 31.165], [3.957, 2.009, 32.553], [3.967, 3.992, 28.306], [5.931, 3.985, 29.757], [5.938, 5.928, 31.149], [3.979, 5.905, 32.526]]}, "superlattice_after_relaxing": {"cell_A": [[7.914, 0.0, 0.0], [0.0, 7.914, 0.0], [0.0, 0.0, 33.218]], "symbols": ["Ge", "Si", "Ge", "Ge", "Ge", "Ge", "Si", "Ge", "Si", "Si", "Si", "Ge", "Si", "Ge", "Ge", "Ge", "Ge", "Si", "Si", "Si", "Ge", "Ge", "Ge", "Si", "Si", "Si", "Ge", "Si", "Si", "Ge", "Si", "Si", "Ge", "Si", "Ge", "Ge", "Si", "Si", "Si", "Ge", "Ge", "Si", "Si", "Si", "Si", "Si", "Ge", "Si", "Ge", "Ge", "Ge", "Ge", "Si", "Ge", "Ge", "Ge", "Ge", "Ge", "Ge", "Ge", "Si", "Si", "Ge", "Ge", "Ge", "Ge", "Ge", "Si", "Ge", "Ge", "Ge", "Ge", "Ge", "Ge", "Si", "Ge", "Si", "Ge", "Si", "Si", "Ge", "Ge", "Ge", "Ge", "Ge", "Ge", "Ge", "Ge", "Ge", "Ge", "Ge", "Si", "Ge", "Ge", "Si", "Ge"], "positions_A": [[-0.004, -0.0, 0.749], [1.99, 7.891, 2.09], [2.003, 1.996, 3.409], [7.883, 2.01, 4.791], [0.001, -0.003, 6.182], [1.997, 0.029, 7.579], [2.01, 1.997, 8.944], [0.033, 2.012, 10.314], [-0.005, 3.957, 0.728], [1.989, 3.98, 2.026], [2.009, 5.918, 3.397], [0.034, 5.903, 4.781], [0.001, 3.958, 6.177], [1.994, 3.925, 7.516], [2.009, 5.915, 8.946], [7.883, 5.901, 10.316], [3.961, 0.025, 0.713], [5.924, 0.029, 2.1], [5.91, 1.994, 3.412], [3.985, 2.009, 4.778], [3.956, -0.001, 6.118], [5.917, 7.882, 7.578], [5.906, 1.998, 8.945], [3.928, 2.012, 10.31], [3.962, 3.934, 0.695], [5.925, 3.925, 2.036], [5.906, 5.917, 3.408], [3.927, 5.903, 4.776], [3.956, 3.957, 6.119], [5.92, 3.989, 7.515], [5.904, 5.916, 8.947], [3.984, 5.901, 10.311], [0.001, 0.0, 11.714], [1.998, 7.885, 13.05], [2.013, 1.983, 14.378], [7.88, 1.979, 15.738], [0.002, 3.956, 11.721], [1.995, 3.986, 13.017], [2.012, 5.931, 14.38], [0.025, 5.935, 15.744], [3.956, -0.0, 11.65], [5.916, 0.029, 13.044], [5.9, 1.984, 14.372], [3.988, 1.982, 15.754], [3.956, 3.957, 11.665], [5.92, 3.927, 13.01], [5.904, 5.929, 14.368], [3.936, 5.932, 15.748], [7.905, 7.918, 17.168], [1.993, 7.931, 18.556], [2.005, 1.983, 20.002], [7.909, 1.983, 21.41], [7.905, 7.898, 22.746], [1.957, 7.907, 24.109], [1.972, 2.01, 25.492], [7.915, 1.989, 26.932], [7.908, 3.953, 17.159], [1.985, 3.941, 18.551], [1.978, 5.932, 19.947], [7.893, 5.93, 21.363], [0.016, 3.973, 22.768], [1.983, 3.963, 24.089], [2.004, 5.904, 25.51], [7.89, 5.927, 26.9], [3.966, 7.912, 17.116], [5.922, 7.887, 18.592], [5.909, 1.99, 19.991], [3.961, 2.011, 21.385], [3.965, 0.018, 22.721], [5.956, 7.884, 24.139], [5.941, 1.983, 25.517], [3.956, 1.982, 26.918], [3.963, 3.959, 17.121], [5.929, 3.985, 18.575], [5.933, 5.926, 19.971], [3.976, 5.904, 21.348], [3.938, 3.942, 22.744], [5.928, 3.987, 24.117], [5.911, 5.931, 25.533], [3.98, 5.933, 26.888], [7.912, 7.908, 28.332], [1.989, 7.904, 29.737], [2.013, 1.986, 31.148], [7.922, 2.002, 32.556], [7.905, 3.965, 28.344], [1.991, 3.969, 29.727], [1.977, 5.93, 31.161], [7.878, 5.912, 32.551], [3.961, 7.877, 28.299], [5.927, 7.888, 29.758], [5.904, 1.983, 31.168], [3.951, 2.001, 32.557], [3.968, 3.995, 28.301], [5.925, 3.984, 29.761], [5.935, 5.933, 31.146], [3.991, 5.913, 32.542]]}, "run_times": ["r²SCAN+rVV10 relaxation of a strained layer in VASP, 2 runs (32 atoms): 1,491 to 1,586 s each on 16 vCPUs (AMD EPYC).", "r²SCAN and HSE06 levels of a strained layer in VASP, 2 runs (32 atoms): 1,222 to 3,359 s each on 16 vCPUs (AMD EPYC, Intel Xeon).", "r²SCAN levels of a strained layer, without and with spin–orbit coupling, in VASP, 2 runs (32 atoms): 539 to 682 s each on 16 vCPUs (AMD EPYC, Intel Xeon).", "r²SCAN relaxation of the superlattice in VASP (96 atoms): 738 s on 60 vCPUs (Intel Xeon)."]}